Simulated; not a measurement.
{"formula": "Cs2Bi2Ga2O7", "space_group": "P-3m1", "property": "Bader charges", "method": {"name": "r²SCAN, with Bader's analysis of the density", "program": "our DFT code", "known_error": "In our tests on over 100 crystals, our DFT code's and VASP's mean charges of an element differed by 0.01 e in the median, and by about 0.3 e at most, in perchlorates, where our DFT code's match a calculation with all the electrons."}, "notes": ["Sites are numbered by element in the order of the structure's list, and are given only where an element's atoms differ by 0.05 e or more.", "A Bader charge is not an oxidation state: in a salt it's usually smaller, and in an alloy it also counts how the atoms share the space.", "Our own script averages the atoms' charges, and gives any maximum of the density on a bond between two like atoms of a non-metal or metalloid to those atoms.", "The values leave out spin–orbit coupling."], "values": {"mean_charges_e": {"Cs": 0.87, "Bi": 1.72, "Ga": 1.94, "O": -1.29}, "charges_of_unlike_sites_e": {"O1": -1.41, "O2": -1.27}, "mean_basin_volumes_Å3": {"Cs": 34.2, "Bi": 29.8, "Ga": 9.3, "O": 17.6}}, "structure": {"cell": {"a": 5.914, "c": 9.011}, "sites": [["Cs", "2d", "1/3", "2/3", 0.408], ["Bi", "2d", "1/3", "2/3", 0.8554], ["Ga", "2c", 0, 0, 0.2005], ["O", "1a", 0, 0, 0], ["O", "6i", 0.1682, 0.8318, 0.7248]], "relaxed_in": "r²SCAN", "starting_structure": "a calculated one, made by putting other elements into a structure from the Materials Project or the Crystallography Open Database and relaxing it with the learned potential PET-OMat"}, "ground_state": {"method": "r²SCAN", "program": "our DFT code", "energy_above_hull_meV_per_atom": 0, "magnetic_order": "none"}, "notes_on_the_results": {"notes": ["The remaining notes are on the crystal's structure and ground state.", "Without spin–orbit coupling, a wide gap in r²SCAN of an oxide of Bi is typically within about 10% of the measured edge of absorption."]}, "run_times": {"this_property": ["Our DFT code, r²SCAN single point with Bader charges (13 atoms, 196 k-points): 32 s on 4 vCPUs (Intel Xeon)."]}}